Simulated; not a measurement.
{"formula": "TiP2H8Br6", "space_group": "P-3m1", "property": "refractive index and optical absorption", "method": {"name": "r²SCAN+rVV10 by independent particles, moved to HSE06's gap, without excitons, local fields, phonons or spin–orbit coupling", "program": "dft", "known_error": "In our tests on three crystals of molecules or rare-gas atoms the refractive index was 6 to 9% too high, partly because their relaxed cells are denser than the measured ones."}, "notes": ["The onsets rest on HSE06's gap, which is too narrow in such crystals, and leave out excitons, which lower a real edge and so take back much of that error, or reverse it. In our two tests, that gap lay 0.3 and 0.4 eV above the measured edge of absorption."], "caution": "The crystal's structure or ground state is in some doubt; see the notes after the results.", "values": {"refractive_index_at_long_wavelengths": 2.07, "electronic_permittivity": 4.28, "refractive_index_at_589_nm": 2.24, "refractive_index_at_589_nm_by_polarisation": {"across c": 2.25, "along c": 2.23}, "birefringence_at_long_wavelengths": 0.023, "birefringence_at_589_nm": 0.018, "abbe_number": 5.9, "onset_of_direct_absorption_at_1_per_μm_eV": 2.87, "onset_above_band_gap_eV": 0.11, "onset_of_direct_absorption_at_10_per_μm_eV": 3.01, "direct_absorption_at_589_nm_per_μm": 0, "efficiency_of_an_ideal_solar_cell_0.5_μm_thick_by_direct_absorption_percent": 6.0}, "structure": {"cell": {"a": 7.477, "c": 6.441}, "sites": [["Ti", "1a", 0, 0, 0], ["P", "2d", "1/3", "2/3", 0.2876], ["H", "2d", "1/3", "2/3", 0.0698], ["H", "6i", 0.2313, 0.7687, 0.3597], ["Br", "6i", 0.1596, 0.8404, 0.777]], "relaxed_in": "r²SCAN+rVV10", "starting_structure": "a calculated one, made by putting other elements into a structure from the Materials Project or the Crystallography Open Database and relaxing it with the learned potential PET-OMat"}, "ground_state": {"method": "r²SCAN+rVV10", "program": "dft", "energy_above_hull_meV_per_atom": 3, "magnetic_order": "none"}, "notes_on_the_results": {"notes": ["Every transition is moved up by 0.89 eV, which makes the least direct gap 2.78 eV, as in HSE06. That is also its band gap, to within 0.02 eV.", "The transition across r²SCAN+rVV10's least direct gap, at Γ, is forbidden or nearly so: its Kane energy 2|p|²/m is under 0.01 eV. The first transition at that point whose mean Kane energy is 1 eV or more lies 0.23 eV higher.", "The polarisations' onsets lie close together: their spread, from where one reaches 1 per μm to where all do, is 0.02 eV.", "Up to 10 eV, the mean ε₂, smoothed by 0.1 eV, has 5 peaks, of which the lowest in energy and the most prominent are 5.7 at 3.2 eV, 3.6 at 4.9 eV, 7.3 at 6.7 eV and 2.8 at 8.5 eV.", "Sunlight (AM1.5G) offers 3.4 mA/cm² above the band gap of 2.77 eV, of which a film 500 nm thick on a mirror, with no reflection at its front, absorbs 2.6. With only the radiative loss of a perfect absorber with that gap, a film's efficiency would be 6.0%.", "Spin–orbit coupling, which is left out, narrows the band gap by 0.07 eV, and may move the onsets by as much. The Abbe number would be lower, with the edge so near to blue light.", "The remaining notes are on the crystal's structure and ground state.", "In our tests on crystals of molecules, so narrow a gap in r²SCAN+rVV10 was typically 25 to 40% narrower than HSE06's."]}, "run_times": {"this_property": ["HSE06 single point with band energies (17 atoms, 36 k-points, bands at 4 k-points): 8 s on 16 vCPUs (AMD EPYC).", "r²SCAN+rVV10 single point with independent-particle optics (17 atoms, 80 k-points, 103 bands, k·p interpolation between the k-points): 20 s on 4 vCPUs (AMD EPYC).", "r²SCAN+rVV10 single point with independent-particle optics (17 atoms, 80 k-points, 1 k-point for the optics, 32 empty bands): 13 s on 4 vCPUs (AMD EPYC).", "Together these used 4.3 vCPU-minutes."]}}